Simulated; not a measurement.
{"formula": "TiNb3Mo4", "space_group": "Pmmm", "property": "orbital make-up of the electronic states", "method": {"name": "r²SCAN, with Löwdin's projections of the states", "program": "our DFT code", "known_error": "In our tests on 61 crystals, our DFT code and VASP agreed within 0.05 eV on a centre and 1 point on a share nine times in ten, but another choice of orbitals often changes a share by 10 to 60% of itself, and typically moves a centre by 0.1 eV, or by 0.3 for an early metal's d and 0.7 for a metal's p."}, "notes": ["Our DFT code projects the states on free atoms' orbitals, made orthogonal by Löwdin's method, and our own script averages over energy, so counts and shares are approximate.", "A shell's centre is the mean energy of the middle 80% of its filled states, over all its element's atoms, and its marks are the means around their 10% and 90% points. Its count includes its share of the bonds, so a formally empty shell has one too.", "Energies are from the Fermi level, and states are counted down to −17 eV. A shell may have gaps between its marks, so its centre is a mean and needn't be a level. Weight in a distant band can pull a mark far out, and the centre too.", "Densities of states are of both spins, and are converged to about 5%, except beside narrow peaks and in dips. Those at the Fermi level are averaged over about 0.1 eV, so beside a steep edge they take in its tail.", "The rest of the states lies in shells that aren't named, such as most elements' outer s, or in no orbital, as between the atoms. Most metals' empty p shells aren't projected on, so their neighbours' counts and shares take in part of that weight."], "values": {"filled_shells": {"Ti 3d": {"electrons_per_atom": 2.8, "centre_eV": -1.35, "lower_mark_eV": -3.2, "upper_mark_eV": -0.2}, "Nb 4d": {"electrons_per_atom": 4.2, "centre_eV": -2.07, "lower_mark_eV": -3.7, "upper_mark_eV": -0.5}, "Mo 4d": {"electrons_per_atom": 5.3, "centre_eV": -1.89, "lower_mark_eV": -3.6, "upper_mark_eV": -0.4}}, "states_at_the_fermi_level_per_eV_per_atom": 0.88, "mean_states_per_eV_per_atom_in_ranges_from_the_fermi_level": {"−1.5 to 0 eV": 1.32, "−0.3 to 0 eV": 1.2, "0 to 0.3 eV": 0.68, "0 to 1.5 eV": 0.5}, "shares_at_the_fermi_level_percent": {"Mo 4d": 50, "Nb 4d": 19, "Ti 3d": 16, "the rest": 15}, "states_at_the_fermi_level_per_eV_per_atom_of_its_element": {"Ti 3d": 1.11, "Nb 4d": 0.46, "Mo 4d": 0.88}}, "structure": {"cell": {"a": 3.205, "b": 4.536, "c": 9.036}, "sites": [["Ti", "1a", 0, 0, 0], ["Nb", "1c", 0, 0, 0.5], ["Nb", "2r", 0, 0.5, 0.2458], ["Mo", "1f", 0.5, 0.5, 0], ["Mo", "1h", 0.5, 0.5, 0.5], ["Mo", "2s", 0.5, 0, 0.2495]], "relaxed_in": "r²SCAN", "starting_structure": "a calculated one from the Alexandria database"}, "ground_state": {"method": "r²SCAN", "program": "our DFT code", "energy_above_hull_meV_per_atom": 27, "magnetic_order": "none"}, "notes_on_the_results": {"notes": ["Within 1.5 eV of the Fermi level the density of states, per eV and atom and averaged over about 0.1 eV, is highest (1.62) at −0.65 eV. It stays above half of that from −2.28 to +0.08 eV, which reaches beyond those 1.5 eV. Within 1.5 eV of the Fermi level it is lowest (0.29) at +1.20 eV."]}, "run_times": {"this_property": ["Our DFT code, r²SCAN single point with density of states (8 atoms, 352 k-points, 2,400-point k-mesh for the density of states): 24 s on 16 vCPUs (AMD EPYC)."]}}